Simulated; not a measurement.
{"formula": "SrMgSbF", "space_group": "P4/nmm", "property": "self-trapping of a carrier as a small polaron", "of": {"carrier": "electron"}, "method": {"name": "r²SCAN supercell at one k-point, searched from several distortions in PBEsol, with the carrier's self-interaction avoided by taking its energy from an orbital of the distorted, neutral cell and its forces from a run with a twentieth of it", "program": "VASP 6.6.1, with our DFT code for the permittivities", "known_error": "In 34 cases in oxides and halides, of which only three were free holes, it agreed with measurement on whether a carrier traps itself."}, "notes": ["A starting distortion around a single atom was calculated for Sr and Mg, and for no other element.", "The values leave out spin–orbit coupling.", "The remaining notes are on the crystal's structure and ground state.", "The gap in r²SCAN is typically 20 to 30% too narrow, by our tests.", "With spin–orbit coupling a gap in r²SCAN is usually too narrow, so it needn't be nearer the real one than the gap without."], "structure": {"origin_choice": 2, "cell": {"a": 4.467, "c": 9.442}, "sites": [["Sr", "2c", 0.25, 0.25, 0.3725], ["Mg", "2a", 0.75, 0.25, 0], ["Sb", "2c", 0.25, 0.25, 0.8121], ["F", "2b", 0.75, 0.25, 0.5]], "relaxed_in": "r²SCAN", "starting_structure": "a calculated one from the Alexandria database"}, "values": {"trapping_energy_eV": 0.0}, "ground_state": {"method": "r²SCAN", "program": "our DFT code", "energy_above_hull_meV_per_atom": 24, "magnetic_order": "none"}, "notes_on_the_results": {"notes": ["The supercell has 48 atoms, and its images lie 10.0 Å apart. In that cell, at one mean-value k-point, away from Γ, VASP relaxed three starting distortions with PBEsol, in which none bound the electron, and then the likeliest of them with r²SCAN. In r²SCAN, at that k-point, the undistorted cell's lowest empty orbital is 42% on Sb, 37% on Sr and 16% on Mg, counting only what lies within spheres about the atoms, which would miss much of it if it is s-like.", "No self-trapped electron was found. From the likeliest starting structure it spread too far to count as localised in both functionals, even when the forces that it exerts on the atoms were artificially increased. So the trapping energy is given as 0. A large polaron, wider than the cell, isn't ruled out."]}, "run_times": {"this_property": ["Our DFT code, r²SCAN DFPT Γ-point phonons, permittivity and Born charges with their ground state (8 atoms, 72 k-points, 200-point k-mesh for the density and further k-points of its own for the field's response): 53 s on 16 vCPUs (AMD EPYC)."]}}